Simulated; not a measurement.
{"formula": "NbVO5", "space_group": "P4/nmm", "property": "Seebeck coefficient against doping and temperature", "of": {"carriers": "holes"}, "method": {"name": "Boltzmann equation at a constant relaxation time, on HSE06's bands with spin–orbit coupling, as our own script fitted them to its levels and r²SCAN's", "program": "The DFT code and BoltzTraP2 26.3.1", "known_error": "In our only tests with gaps over 1 eV in r²SCAN, on three oxides and TiCoSb, whose gaps reach 2.2 eV, it fell short of all 14 measured coefficients, typically by a third."}, "notes": ["BoltzTraP2 interpolated the bands from 151 k-points that symmetry leaves distinct, and misses further points near the edges by about 1 meV.", "Each mass is that of one parabolic band with as many holes and the same conductivity or Seebeck coefficient.", "The values without an axis are for grains of all orientations side by side.", "While one sign of carrier conducts, the coefficient depends on how the relaxation time changes with energy, and not on its length. The second set of values has scattering in proportion to the density of states, which in doped crystals missed measurements by more, nearly always falling short, and sometimes had the wrong sign.", "Doping only moves the Fermi level in the static crystal's bands, which is crude at 10²¹ per cm³. Phonon drag and polarons are left out, and whether the crystal can be so doped or so heated isn't calculated.", "The remaining notes are on the crystal's structure and ground state.", "In our tests on thirteen oxides of pentavalent V, the gap in r²SCAN was from 13% narrower than the measured one to 30% wider, and more often wider."], "caution": "Some of these results are doubtful; see the notes after them.", "values": {"net_doping_per_cm3": [1e+18, 1e+19, 1e+20, 1e+21], "seebeck_coefficient_microvolt_per_K": {"300 K": [720, 522, 329, 151], "600 K": [805, 607, 409, 215], "900 K": [845, 646, 448, 251]}, "seebeck_coefficient_with_scattering_by_density_of_states_microvolt_per_K": {"300 K": [586, 389, 208, 101], "600 K": [737, 539, 344, 174], "900 K": [804, 606, 409, 222]}, "seebeck_coefficient_by_axis_microvolt_per_K": {"a": {"300 K": [707, 509, 317, 144], "600 K": [802, 604, 407, 215], "900 K": [846, 648, 450, 254]}, "c": {"300 K": [743, 545, 349, 161], "600 K": [810, 612, 414, 216], "900 K": [842, 644, 446, 247]}}, "conductivity_over_relaxation_time_1e18_per_ohm_m_s": {"300 K": [0.014, 0.14, 1.4, 14], "600 K": [0.013, 0.13, 1.3, 12], "900 K": [0.012, 0.12, 1.2, 11]}, "conductivity_over_relaxation_time_by_axis_1e18_per_ohm_m_s": {"a": {"300 K": [0.014, 0.14, 1.4, 12], "600 K": [0.012, 0.12, 1.2, 11], "900 K": [0.011, 0.11, 1.1, 10]}, "c": {"300 K": [0.015, 0.15, 1.5, 16], "600 K": [0.015, 0.15, 1.5, 15], "900 K": [0.014, 0.14, 1.4, 13]}}, "fermi_level_below_the_valence_band_top_eV": {"300 K": [-0.13, -0.07, -0.01, 0.07], "600 K": [-0.34, -0.22, -0.1, 0.03], "900 K": [-0.57, -0.39, -0.21, -0.02]}, "conductivity_mass_in_electron_masses": {"300 K": [2.0, 2.0, 2.0, 2.1], "600 K": [2.2, 2.2, 2.2, 2.3], "900 K": [2.4, 2.4, 2.4, 2.5]}, "seebeck_mass_in_electron_masses": {"300 K": [5.8, 5.8, 5.9, 6.2], "600 K": [5.6, 5.6, 5.6, 5.5], "900 K": [5.1, 5.1, 5.0, 4.9]}, "highest_power_factor_over_relaxation_time_1e10_W_per_m_K2_s": {"300 K": 31, "600 K": 57, "900 K": 72}, "doping_at_that_power_factor_per_cm3": {"300 K": 1e+21, "600 K": 1e+21, "900 K": 1e+21}, "seebeck_coefficient_at_that_power_factor_microvolt_per_K": {"300 K": 154, "600 K": 215, "900 K": 251}, "gap_of_these_bands_eV": 3.08}, "structure": {"origin_choice": 2, "cell": {"a": 6.763, "c": 4.1}, "sites": [["Nb", "2c", 0.25, 0.25, 0.3038], ["V", "2a", 0.75, 0.25, 0], ["O", "2c", 0.25, 0.25, 0.7348], ["O", "8i", 0.25, 0.5416, 0.2336]], "relaxed_in": "r²SCAN", "starting_structure": "a calculated one from the Materials Project"}, "ground_state": {"method": "r²SCAN", "program": "dft", "energy_above_hull_meV_per_atom": 8, "magnetic_order": "none"}, "notes_on_the_results": {"notes": ["The bands are r²SCAN's, corrected by a fit to HSE06's own levels at 39 k-points. Near the edges the fit misses a point that is left out of it by about 1 meV, on average.", "The bands have a gap of 3.08 eV, against a gap of 2.10 eV in r²SCAN with spin–orbit coupling.", "Within 0.3 eV of their top, the valence bands have maxima at Γ (one valley), at R (one valley, 0.04 eV lower), at R (2 valleys, 0.04 eV lower), at Z (one valley, 0.07 eV lower) and further off at other points. Valleys with a barrier of under 15 meV between them count as one.", "The highest power factor is sought among the dopings of 10¹⁷ to 10²¹ per cm³ that give the coefficient the carriers' own sign, and leave the Fermi level within 0.5 eV of the gap. At 600 and 900 K it is still rising at one of those limits.", "The remaining notes are on the crystal's structure and ground state.", "The crystal lies 8 meV per atom above another structure of this formula, one from the Materials Project in space group P2_1/c."]}, "run_times": {"this_property": ["r²SCAN+SOC single point with band energies, 5 runs (14 atoms, 48 k-points): from 7 s (bands at 9 k-points) to 21 s (bands at 99 k-points) on 16 vCPUs (AMD EPYC), summing to 60 s.", "Gaussian-process model of a hybrid's correction to the bands, 3 runs: 1 s each on 4 vCPUs (AMD EPYC), summing to 3 s.", "HSE06+SOC single point with band energies, 2 runs (14 atoms, 36 k-points, light settings): 73 s (bands at 12 k-points) and 83 s (bands at 18 k-points) on 16 vCPUs (AMD EPYC).", "BoltzTraP2, band interpolation and Boltzmann transport (14 atoms, 12 bands, 151 irreducible k-points): 4 s on 4 vCPUs (AMD EPYC).", "BoltzTraP2, band interpolation and search for valleys (14 atoms, 12 bands, 151 irreducible k-points): 2 s on 4 vCPUs (AMD EPYC).", "Together these used 58 vCPU-minutes."]}}